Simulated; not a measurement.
{"material": "amorphous SiO₂/largely crystalline HfO₂ with an oxide layer of 75% In and 25% Ho", "family": "dipole layers between amorphous silica and largely crystalline hafnia", "design": {"dopant": "Ho", "codopant": "In", "share": 75}, "added_cations_1e14_per_cm2": {"Ho": 1.81, "In": 5.44}, "method": "Learned potentials made this structure. NEP89 quenched the two films, and PET-MAD relaxed them, and then, with every mass set to 25 u, melted the middle of the stack at 5000 K, held it at 3200 K for 4.5 ps, cooled it to 1400 K in 9 ps and then to 100 K, and relaxed it. r²SCAN in our DFT code at 500 eV (PAW, Γ point, dipole correction) then relaxed it for up to 12 steps, towards 0.12 eV/Å. Atoms tagged 0 stayed where the potentials put them, and those tagged 2 moved as one body. The undoped stacks' and crystalline oxides' values were calculated beforehand in our DFT code, with the same PAW files. A threshold shift is the vacuum step of a blank, which is the same stack with a layer of HfO₂, less this stack's. The learned potential is poor for open 4f shells, so it melted Y in place of Ho, and only the DFT relaxation tells the two apart. There Ho is trivalent, with its 4f electrons held in the core, so their levels are left out of the gap.", "check_against_measurements": "This method missed its check: for six elements, differences between mean shifts were 0.32 V off, where 0.25 was allowed and predicting no change gives 0.44. That supports a large change's direction, and not its size. The other quantities are unchecked. No measured shift was compared for Ho. No measured shift was compared for In.", "limits": "There is no silicon channel, gate metal or fixed charge, and the layer was put at the interface by hand. The potentials have no explicit long-range electrostatics. PET-MAD's energies favour large dipoles more than r²SCAN's do, so it probably exaggerates differences between layers. The slab's free faces can set its gap. The melt's height is fixed by an assumed volume for each oxide, which the added thickness mostly repeats.", "note": "This is one small glass. Its step scatters from glass to glass by 0.6 to 1.2 V, depending on the layer, so only the mean of many is a prediction. A state's shares are as our DFT code divides it among the atoms, and another division would give other shares.", "caution": "Some of these results are doubtful; see the notes after them.", "zero_of_the_shifts": "The blank only adds HfO₂ to HfO₂, which should shift nothing, yet its vacuum step lies 0.26 ± 0.05 V from that of the stack with no layer, for an unknown cause. So the zero of these shifts is unsure by about that much, and those from the blank were mostly more negative than the measured ones. This layer's mean shift is negative from the blank and positive from the stack with no layer, so the calculation doesn't show which way it moves a threshold.", "threshold_shift_of_all_cells_V": {"mean": -0.193, "standard_error": 0.067, "cells": 126, "mean_from_the_stack_with_no_layer": 0.059}, "r2SCAN": {"vacuum_step_hafnia_less_silica_eV": -1.955, "slab_gap_eV": 2.963, "highest_filled_state_shares": {"O": 0.96, "Si": 0.01, "Hf": 0.02, "In": 0.01, "Ho": 0.01}, "lowest_empty_state_shares": {"O": 0.57, "Si": 0.01, "Hf": 0.05, "In": 0.36, "Ho": 0.02}, "threshold_shift_V": 0.572, "largest_force_left_eV_per_angstrom": 0.071, "dopants": {"Ho": {"effective_coordination_number": 5.2, "oxygen_bond_angstrom": 2.272, "share_of_its_oxygens_on_Si": 0.09, "share_of_its_oxygens_on_Hf": 0.64}, "In": {"effective_coordination_number": 4.46, "oxygen_bond_angstrom": 2.12, "share_of_its_oxygens_on_Si": 0.17, "share_of_its_oxygens_on_Hf": 0.61}}, "Si_O_Si_bridges": 46, "oxygens_on_one_Si": 4, "O_O_bonds": 0}, "structure_from_the_learned_potentials": {"cell_angstrom": [10.5, 10.5, 29.0], "elements": "O O O O O O O O Si O Si O O O Si O Si O O Si O Si O O Si Si Si O O O Si O O O Si O Si O O O Si O O O O O O O O Si Si Si Si O Si O O O O Si O O Si O Si O Si O O O Si Si Hf O O Hf Hf O O O O Hf O O O O O Hf O Hf O O O O Hf O O Hf O Hf O Hf O O O O O O Hf O O O O Hf Hf Hf O Hf O O Hf O O O Hf O Hf O O O Hf Hf O O Hf O Hf O O O Hf O Hf O In In In O O In O O In O O In Ho O O O Ho O O O", "tags": "00101010110110110010100000011110010101010110100010100010111100111010101121212222121221211112112121121212221122221211212211212212212211211112121111111111111111111111", "positions_angstrom": [[5.346, 7.885, 5.482], [6.791, 5.822, 5.883], [5.829, 0.196, 9.879], [0.037, 2.566, 6.698], [6.228, 6.472, 11.934], [3.437, 4.273, 8.117], [8.662, 5.461, 12.065], [1.665, 0.792, 5.73], [3.598, 8.984, 11.101], [7.353, 2.158, 10.319], [1.586, 2.216, 6.492], [7.269, 5.054, 9.881], [0.041, 8.94, 10.648], [2.336, 8.826, 7.229], [7.342, 0.708, 9.529], [1.898, 3.087, 10.208], [7.77, 0.373, 6.331], [4.191, 5.452, 5.859], [6.491, 3.936, 12.134], [1.474, 7.513, 7.705], [7.651, 1.71, 12.954], [8.383, 5.905, 6.152], [7.542, 0.557, 7.927], [5.347, 9.317, 7.679], [9.937, 8.491, 5.942], [5.214, 8.133, 8.793], [2.143, 9.734, 5.868], [0.093, 3.721, 12.006], [4.871, 8.704, 12.059], [3.871, 8.312, 9.65], [9.822, 10.306, 11.158], [5.153, 6.782, 7.878], [8.458, 3.424, 8.018], [5.233, 1.709, 11.912], [2.932, 2.97, 8.932], [3.402, 0.084, 10.881], [5.375, 6.476, 6.281], [7.455, 8.747, 12.387], [8.534, 5.994, 7.778], [2.29, 8.272, 11.694], [9.028, 3.075, 6.52], [9.95, 2.176, 18.281], [9.878, 4.873, 9.762], [8.937, 9.77, 6.032], [0.539, 6.391, 11.588], [9.098, 7.178, 5.406], [3.725, 9.862, 5.426], [1.899, 6.135, 6.925], [8.483, 10.338, 10.252], [8.52, 4.809, 8.888], [6.279, 8.047, 11.562], [2.922, 4.879, 6.686], [5.168, 9.394, 6.05], [10.449, 7.977, 7.397], [8.451, 9.26, 13.586], [0.84, 8.941, 5.163], [6.406, 8.077, 9.918], [0.139, 1.185, 10.863], [9.57, 10.122, 12.766], [1.042, 2.422, 11.461], [6.382, 10.398, 5.617], [2.355, 1.893, 7.879], [1.061, 7.706, 10.787], [4.26, 2.283, 9.548], [6.733, 2.362, 11.843], [8.192, 1.866, 5.823], [4.636, 1.083, 10.551], [2.261, 3.598, 5.895], [1.505, 7.231, 9.298], [8.988, 4.465, 5.668], [10.074, 5.119, 11.352], [7.151, 5.241, 11.495], [3.985, 2.458, 23.411], [1.35, 5.844, 18.24], [2.696, 4.211, 23.781], [5.467, 7.834, 18.599], [1.32, 4.21, 22.312], [0.198, 9.46, 22.015], [7.977, 5.953, 21.821], [7.972, 9.455, 21.82], [3.81, 6.734, 17.888], [3.982, 9.458, 23.412], [4.113, 7.687, 20.146], [5.451, 5.959, 22.014], [5.136, 7.708, 23.833], [6.894, 4.171, 20.209], [2.724, 9.458, 21.829], [5.683, 3.941, 18.575], [0.057, 4.504, 16.282], [0.382, 3.991, 18.302], [2.676, 0.498, 16.388], [7.942, 7.707, 23.773], [6.834, 0.663, 20.047], [5.609, 1.252, 16.192], [1.319, 7.711, 22.313], [9.39, 7.673, 19.834], [2.691, 0.708, 23.783], [2.877, 9.34, 19.773], [1.536, 7.729, 20.085], [3.988, 5.958, 23.409], [8.965, 8.053, 14.537], [6.571, 4.21, 22.306], [4.558, 2.069, 18.73], [10.382, 7.711, 23.837], [5.138, 4.209, 23.834], [2.694, 7.711, 23.785], [1.927, 2.605, 17.966], [1.536, 4.122, 20.142], [9.23, 9.458, 23.404], [2.728, 5.962, 21.828], [0.2, 2.461, 22.015], [5.446, 9.461, 22.017], [4.049, 4.386, 19.683], [9.232, 2.46, 23.405], [5.948, 0.671, 18.136], [0.745, 0.669, 17.497], [5.134, 0.71, 23.836], [2.892, 2.574, 19.756], [7.94, 0.711, 23.769], [10.381, 0.709, 23.833], [0.26, 7.764, 18.177], [6.426, 5.908, 18.321], [7.943, 4.212, 23.782], [6.859, 7.761, 20.139], [6.564, 0.71, 22.304], [7.974, 2.467, 21.821], [8.441, 9.517, 19.707], [0.203, 5.961, 22.02], [10.385, 4.208, 23.835], [2.036, 0.72, 20.069], [1.317, 0.71, 22.311], [9.232, 5.957, 23.407], [4.91, 4.067, 16.677], [3.366, 6.755, 15.05], [6.566, 7.71, 22.303], [4.502, 9.744, 18.595], [2.862, 6.069, 19.636], [7.126, 9.388, 18.01], [1.824, 9.272, 18.062], [2.726, 2.456, 21.83], [8.107, 6.067, 19.59], [5.448, 2.461, 22.016], [8.437, 2.345, 19.733], [9.3, 4.352, 19.493], [8.578, 5.126, 15.958], [3.603, 2.356, 16.224], [5.05, 6.03, 15.93], [5.407, 8.155, 16.485], [9.84, 9.612, 18.062], [1.804, 5.679, 15.847], [0.069, 1.037, 15.781], [1.639, 1.993, 12.864], [7.271, 1.659, 14.961], [7.607, 10.096, 14.759], [8.565, 3.228, 15.165], [7.522, 8.298, 16.04], [3.065, 8.718, 16.241], [9.378, 0.661, 20.236], [9.005, 6.546, 17.619], [7.016, 6.259, 15.406], [0.369, 2.706, 14.523], [1.088, 7.614, 16.282], [7.114, 2.459, 18.162], [2.297, 3.677, 15.272]]}, "structure_after_r2SCAN": {"cell_angstrom": [10.5, 10.5, 29.0], "elements": "O O O O O O O O Si O Si O O O Si O Si O O Si O Si O O Si Si Si O O O Si O O O Si O Si O O O Si O O O O O O O O Si Si Si Si O Si O O O O Si O O Si O Si O Si O O O Si Si Hf O O Hf Hf O O O O Hf O O O O O Hf O Hf O O O O Hf O O Hf O Hf O Hf O O O O O O Hf O O O O Hf Hf Hf O Hf O O Hf O O O Hf O Hf O O O Hf Hf O O Hf O Hf O O O Hf O Hf O In In In O O In O O In O O In Ho O O O Ho O O O", "tags": "00101010110110110010100000011110010101010110100010100010111100111010101121212222121221211112112121121212221122221211212211212212212211211112121111111111111111111111", "positions_angstrom": [[5.346, 7.885, 5.482], [6.791, 5.822, 5.883], [5.826, 0.193, 9.891], [0.037, 2.566, 6.698], [6.286, 6.477, 11.944], [3.437, 4.273, 8.117], [8.693, 5.396, 12.082], [1.665, 0.792, 5.73], [3.643, 8.966, 11.11], [7.312, 2.179, 10.261], [1.586, 2.216, 6.492], [7.283, 5.05, 9.897], [0.179, 9.039, 10.451], [2.336, 8.826, 7.229], [7.329, 0.715, 9.512], [1.854, 3.233, 10.103], [7.77, 0.373, 6.331], [4.191, 5.452, 5.859], [6.512, 3.918, 12.151], [1.474, 7.513, 7.705], [7.758, 1.655, 12.797], [8.383, 5.905, 6.152], [7.542, 0.557, 7.927], [5.347, 9.317, 7.679], [9.937, 8.491, 5.942], [5.214, 8.133, 8.793], [2.143, 9.734, 5.868], [0.216, 3.772, 12.005], [4.952, 8.709, 12.037], [3.886, 8.31, 9.656], [9.907, 10.374, 10.97], [5.153, 6.782, 7.878], [8.458, 3.424, 8.018], [5.263, 1.692, 11.942], [2.932, 2.97, 8.932], [3.424, 0.059, 10.924], [5.375, 6.476, 6.281], [7.584, 8.733, 12.296], [8.534, 5.994, 7.778], [2.329, 8.239, 11.673], [9.028, 3.075, 6.52], [10.587, 1.984, 17.932], [9.879, 4.851, 9.762], [8.937, 9.77, 6.032], [0.479, 6.474, 11.536], [9.098, 7.178, 5.406], [3.725, 9.862, 5.426], [1.899, 6.135, 6.925], [8.499, 10.349, 10.191], [8.52, 4.809, 8.888], [6.359, 8.043, 11.533], [2.922, 4.879, 6.686], [5.168, 9.394, 6.05], [10.449, 7.977, 7.397], [8.738, 9.188, 13.381], [0.84, 8.941, 5.163], [6.43, 8.071, 9.892], [0.114, 1.304, 10.649], [9.753, 10.159, 12.573], [1.056, 2.474, 11.301], [6.382, 10.398, 5.617], [2.355, 1.893, 7.879], [1.097, 7.741, 10.73], [4.216, 2.276, 9.615], [6.755, 2.352, 11.806], [8.192, 1.866, 5.823], [4.639, 1.072, 10.589], [2.261, 3.598, 5.895], [1.552, 7.189, 9.281], [8.988, 4.465, 5.668], [10.102, 5.135, 11.338], [7.181, 5.222, 11.511], [4.614, 2.248, 23.001], [1.91, 5.661, 17.844], [3.325, 4.001, 23.371], [6.03, 7.605, 18.22], [1.948, 4.0, 21.902], [0.826, 9.25, 21.605], [8.606, 5.743, 21.411], [8.6, 9.245, 21.41], [4.37, 6.511, 17.49], [4.61, 9.248, 23.002], [4.69, 7.468, 19.748], [6.079, 5.749, 21.604], [5.764, 7.498, 23.422], [7.5, 3.941, 19.789], [3.352, 9.248, 21.419], [6.268, 3.708, 18.163], [0.581, 4.386, 15.93], [0.995, 3.792, 17.9], [3.197, 0.274, 15.992], [8.57, 7.496, 23.363], [7.448, 0.464, 19.657], [6.02, 1.07, 15.894], [1.947, 7.501, 21.903], [9.987, 7.448, 19.432], [3.319, 0.498, 23.373], [3.449, 9.13, 19.373], [2.124, 7.524, 19.691], [4.616, 5.748, 22.999], [9.393, 7.934, 14.154], [7.199, 3.999, 21.896], [5.201, 1.842, 18.477], [11.011, 7.5, 23.426], [5.766, 3.998, 23.424], [3.322, 7.501, 23.375], [2.559, 2.405, 17.553], [2.129, 3.923, 19.734], [9.859, 9.248, 22.994], [3.356, 5.752, 21.418], [0.828, 2.25, 21.605], [6.075, 9.25, 21.606], [4.634, 4.188, 19.249], [9.861, 2.249, 22.995], [6.504, 0.436, 17.775], [1.339, 0.449, 17.111], [5.762, 0.499, 23.426], [3.491, 2.368, 19.351], [8.569, 0.501, 23.359], [11.009, 0.499, 23.423], [0.844, 7.579, 17.764], [7.008, 5.684, 17.917], [8.572, 4.001, 23.372], [7.445, 7.541, 19.747], [7.192, 0.5, 21.894], [8.603, 2.257, 21.411], [9.046, 9.314, 19.317], [0.831, 5.751, 21.61], [11.013, 3.997, 23.425], [2.619, 0.51, 19.663], [1.946, 0.5, 21.901], [9.86, 5.747, 22.997], [5.466, 3.848, 16.288], [3.926, 6.591, 14.646], [7.195, 7.5, 21.893], [5.062, 9.527, 18.21], [3.436, 5.855, 19.226], [7.691, 9.171, 17.668], [2.405, 9.045, 17.668], [3.354, 2.246, 21.419], [8.683, 5.878, 19.186], [6.076, 2.25, 21.606], [9.033, 2.141, 19.311], [9.88, 4.195, 19.008], [9.094, 4.982, 15.603], [4.118, 2.151, 15.774], [5.582, 5.823, 15.526], [5.959, 7.948, 16.138], [10.424, 9.412, 17.682], [2.365, 5.514, 15.432], [0.556, 0.846, 15.464], [1.8, 1.912, 12.57], [7.757, 1.525, 14.807], [8.046, 9.967, 14.667], [9.09, 3.05, 14.937], [8.115, 8.032, 15.798], [3.66, 8.529, 15.881], [9.973, 0.46, 19.833], [9.473, 6.512, 17.149], [7.529, 6.05, 14.995], [0.792, 2.59, 14.329], [1.666, 7.433, 15.888], [7.718, 2.214, 17.72], [2.79, 3.499, 14.919]]}, "notes_on_the_results": {"known_limit": "Where our DFT code holds a lanthanide's 4f shell in the core, it uses pslibrary's PAW files with an added f projector. That projector was set by agreement with VASP, so a repeat in VASP isn't wholly independent. "}, "run_times": ["melt and quench of 2 cells with the learned potential PET-MAD, 64 runs (164 atoms): 1,989 to 6,169 s each on 4 vCPUs (AMD EPYC, Intel Xeon).", "r²SCAN relaxation in our DFT code, 128 runs (164 atoms): 141 to 1,187 s each on 16 vCPUs (AMD EPYC, Intel Xeon).", "HSE06 single point in our DFT code, 4 runs (164 atoms): 423 to 1,317 s each on 16 vCPUs (AMD EPYC, Intel Xeon)."]}